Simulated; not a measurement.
{"material": "amorphous SiO₂/largely crystalline HfO₂ with an oxide layer of 50% Bi and 50% Sn, at 3.6×10¹⁴ cations/cm²", "family": "thinner and thicker dipole layers between amorphous silica and largely crystalline hafnia", "design": {"dopant": "Bi", "codopant": "Sn", "share": 50, "cations": 4}, "added_cations_1e14_per_cm2": {"Bi": 1.81, "Sn": 1.81}, "method": "Learned potentials made this structure. NEP89 quenched the two films, and PET-MAD relaxed them, and then, with every mass set to 25 u, melted the middle of the stack at 5000 K, held it at 3200 K for 4.5 ps, cooled it to 1400 K in 9 ps and then to 100 K, and relaxed it. r²SCAN at 500 eV (PAW, Γ point, dipole correction) then relaxed it for up to 12 steps, towards 0.12 eV/Å. Atoms tagged 0 stayed where the potentials put them, and those tagged 2 moved as one body. The undoped stacks' and crystalline oxides' values were calculated beforehand in the DFT code, with the same PAW files. A threshold shift is the vacuum step of a blank, which is the same stack with a layer of HfO₂, less this stack's. The blank's layer has as many cations as this one. What HSE06 adds to the blank is taken from a blank with eight. No cell was tested for whether bonds still join the silica to the hafnia.", "check_against_measurements": "At this dose the method failed its check. With La, Al and Y, mean shifts from the blank were 0.165 V off, where predicting no shift gives 0.166, though the three came out in the measured order. From the stack with no layer, which wasn't the check's zero, they were 0.05 V off. The measured values were interpolated or scaled from other doses, and the other elements and quantities are unchecked at this one. No measured shift was compared for Bi. No measured shift was compared for Sn.", "limits": "There is no silicon channel, gate metal or fixed charge, and the layer was put at the interface by hand. The potentials have no explicit long-range electrostatics. PET-MAD's energies favour large dipoles more than r²SCAN's do, so it probably exaggerates differences between layers. The slab's free faces can set its gap. The melt's height is fixed by an assumed volume for each oxide, which the added thickness mostly repeats.", "note": "This is one small glass. Its step scatters from glass to glass by 0.6 to 1.2 V, depending on the layer, so only the mean of many is a prediction. A state's shares are as the DFT code divides it among the atoms, and another division would give other shares.", "zero_of_the_shifts": "The blank only adds HfO₂ to HfO₂, which should shift nothing, yet its vacuum step lies 0.21 ± 0.05 V from that of the stack with no layer, for an unknown cause. So the zero of these shifts is unsure by about that much, and those from the blank were mostly more negative than the measured ones. This layer's mean shift is negative from the blank and positive from the stack with no layer, so the calculation doesn't show which way it moves a threshold.", "threshold_shift_of_all_cells_V": {"mean": -0.192, "standard_error": 0.061, "cells": 123, "mean_from_the_stack_with_no_layer": 0.01}, "r2SCAN": {"vacuum_step_hafnia_less_silica_eV": -0.679, "slab_gap_eV": 2.966, "highest_filled_state_shares": {"O": 0.95, "Si": 0.0, "Hf": 0.05, "Sn": 0.0, "Bi": 0.0}, "lowest_empty_state_shares": {"O": 0.55, "Si": 0.06, "Hf": 0.04, "Sn": 0.34, "Bi": 0.01}, "threshold_shift_V": -0.695, "largest_force_left_eV_per_angstrom": 0.092, "dopants": {"Bi": {"effective_coordination_number": 3.54, "oxygen_bond_angstrom": 2.183, "share_of_its_oxygens_on_Si": 0.38, "share_of_its_oxygens_on_Hf": 0.62}, "Sn": {"effective_coordination_number": 4.65, "oxygen_bond_angstrom": 2.034, "share_of_its_oxygens_on_Si": 0.6, "share_of_its_oxygens_on_Hf": 0.7}}, "Si_O_Si_bridges": 40, "oxygens_on_one_Si": 16, "O_O_bonds": 0}, "structure_from_the_learned_potentials": {"cell_angstrom": [10.5, 10.5, 28.0], "elements": "O O O O Si O Si O O O O O Si O O Si Si Si O Si Si O O O Si O Si O O Si O O O Si O O O O O Si Si O O Si O O O O O Si Si O O O O O O Si Si O Si O O O Si Si O O Si O O Si O Hf Hf O O O O O O O O O O O O Hf O O Hf Hf O O O Hf Hf O O Hf O Hf Hf O Hf Hf Hf Hf O O Hf O Hf O O O O O O O O O O Hf O O O O Hf Hf Hf Hf O O O O Hf O Hf O O Hf O O O Sn Bi Bi O Sn O O O O O", "tags": "01001111001000010100011011110001001000001110110010001011111100011010110121211222221112211222122211121112112111222212111121112122211212222221211111111111111", "positions_angstrom": [[7.958, 3.794, 7.635], [6.07, 8.328, 10.009], [5.118, 6.359, 5.335], [9.864, 5.05, 6.084], [2.938, 9.596, 9.615], [0.969, 2.776, 9.85], [3.848, 4.894, 10.339], [7.341, 3.24, 12.158], [9.252, 0.925, 7.786], [0.346, 1.408, 5.653], [4.803, 5.995, 9.615], [6.62, 9.999, 7.649], [1.799, 3.466, 8.597], [5.679, 4.941, 7.423], [5.818, 0.955, 5.476], [8.707, 7.266, 12.367], [1.825, 1.175, 6.331], [5.654, 1.9, 15.593], [1.164, 7.209, 6.542], [4.845, 2.131, 6.026], [5.746, 4.946, 5.791], [6.49, 3.47, 9.683], [6.794, 5.669, 11.144], [1.703, 10.051, 6.336], [0.952, 1.23, 10.42], [4.721, 7.08, 12.302], [5.865, 7.223, 13.458], [4.75, 4.071, 11.442], [5.318, 7.782, 7.664], [0.31, 5.913, 7.116], [3.46, 8.271, 5.99], [0.186, 1.404, 11.873], [8.858, 8.914, 8.815], [5.643, 9.071, 8.598], [3.117, 8.502, 10.79], [2.117, 8.838, 8.415], [7.311, 4.863, 5.326], [4.976, 3.59, 5.274], [1.847, 2.175, 7.619], [2.095, 8.552, 6.816], [8.826, 7.34, 9.168], [9.852, 8.091, 13.124], [8.191, 0.697, 10.312], [9.296, 1.217, 6.156], [9.001, 5.778, 13.04], [3.224, 3.896, 9.243], [4.357, 10.012, 8.916], [9.771, 6.56, 8.141], [7.426, 6.58, 8.854], [6.4, 3.652, 8.107], [5.002, 7.804, 6.064], [8.697, 2.614, 5.58], [9.07, 7.228, 10.772], [8.28, 0.032, 5.607], [9.834, 9.404, 17.245], [7.607, 8.818, 15.764], [2.733, 5.812, 11.067], [9.109, 0.01, 9.127], [6.366, 4.079, 11.162], [2.2, 7.41, 12.995], [6.719, 10.214, 6.011], [3.318, 1.574, 5.753], [5.481, 2.404, 7.536], [0.127, 0.083, 9.661], [8.893, 8.78, 18.54], [8.514, 4.124, 6.138], [2.416, 0.49, 10.331], [6.064, 8.851, 5.387], [6.228, 6.678, 9.938], [5.251, 8.144, 14.631], [1.253, 4.799, 7.848], [3.188, 7.226, 11.772], [6.324, 2.481, 20.902], [0.942, 7.897, 17.401], [7.788, 2.479, 22.295], [8.13, 0.312, 13.579], [0.704, 4.808, 14.546], [1.07, 5.982, 20.905], [1.071, 9.486, 20.902], [1.073, 2.485, 20.912], [9.046, 9.495, 20.704], [3.835, 7.735, 22.661], [10.311, 0.911, 19.095], [6.271, 3.282, 14.807], [3.279, 5.004, 15.339], [6.641, 4.227, 22.724], [3.798, 9.496, 20.705], [0.69, 0.805, 17.281], [0.316, 5.904, 17.267], [3.833, 4.233, 22.671], [5.211, 7.73, 21.195], [7.793, 5.978, 22.293], [7.213, 7.779, 12.743], [1.396, 7.734, 22.714], [9.049, 2.482, 20.712], [5.205, 0.732, 21.194], [4.076, 6.042, 18.642], [9.298, 2.785, 13.739], [4.554, 1.028, 14.771], [10.455, 0.734, 21.197], [4.9, 0.788, 19.045], [8.104, 4.371, 14.161], [6.426, 8.281, 17.215], [6.646, 7.729, 22.72], [3.574, 9.768, 18.582], [8.534, 0.055, 15.524], [7.793, 9.483, 22.291], [3.929, 2.607, 18.591], [8.126, 7.283, 18.064], [1.27, 2.626, 16.326], [2.543, 5.982, 22.291], [6.32, 9.481, 20.905], [2.542, 2.483, 22.299], [9.081, 4.233, 22.668], [2.822, 4.43, 18.042], [1.389, 0.732, 22.723], [1.175, 7.626, 15.468], [4.841, 2.826, 16.723], [2.639, 7.496, 18.366], [7.589, 3.887, 18.184], [9.08, 0.731, 22.669], [10.24, 7.957, 19.113], [5.028, 4.265, 19.164], [8.87, 5.364, 17.893], [6.638, 0.732, 22.72], [8.516, 5.008, 15.924], [3.831, 0.734, 22.668], [1.392, 4.236, 22.726], [10.458, 7.734, 21.192], [8.803, 2.42, 18.656], [0.609, 6.726, 13.898], [10.457, 4.231, 21.2], [0.185, 0.46, 15.143], [9.048, 5.984, 20.708], [9.085, 7.736, 22.661], [3.8, 5.979, 20.708], [2.542, 9.486, 22.289], [3.798, 2.486, 20.713], [5.205, 4.228, 21.199], [5.453, 6.216, 17.038], [6.322, 5.977, 20.909], [1.607, 4.589, 16.388], [4.688, 9.433, 16.912], [6.857, 1.023, 16.099], [10.076, 3.945, 18.863], [5.167, 4.792, 15.669], [3.73, 9.576, 15.032], [0.833, 2.216, 14.136], [5.11, 7.854, 19.041], [8.611, 1.488, 12.134], [7.499, 9.6, 18.396], [2.009, 9.669, 17.145], [2.496, 1.183, 18.37], [6.244, 5.743, 14.131], [9.235, 1.572, 16.906]]}, "structure_after_r2SCAN": {"cell_angstrom": [10.5, 10.5, 28.0], "elements": "O O O O Si O Si O O O O O Si O O Si Si Si O Si Si O O O Si O Si O O Si O O O Si O O O O O Si Si O O Si O O O O O Si Si O O O O O O Si Si O Si O O O Si Si O O Si O O Si O Hf Hf O O O O O O O O O O O O Hf O O Hf Hf O O O Hf Hf O O Hf O Hf Hf O Hf Hf Hf Hf O O Hf O Hf O O O O O O O O O O Hf O O O O Hf Hf Hf Hf O O O O Hf O Hf O O Hf O O O Sn Bi Bi O Sn O O O O O", "tags": "01001111001000010100011011110001001000001110110010001011111100011010110121211222221112211222122211121112112111222212111121112122211212222221211111111111111", "positions_angstrom": [[7.958, 3.794, 7.635], [6.08, 8.336, 10.002], [5.118, 6.359, 5.335], [9.864, 5.05, 6.084], [2.942, 9.6, 9.608], [0.962, 2.775, 9.836], [3.86, 4.9, 10.346], [7.382, 3.267, 12.122], [9.252, 0.925, 7.786], [0.346, 1.408, 5.653], [4.814, 5.992, 9.609], [6.62, 9.999, 7.649], [1.799, 3.466, 8.597], [5.679, 4.941, 7.423], [5.818, 0.955, 5.476], [8.746, 7.384, 12.339], [1.825, 1.175, 6.331], [5.727, 2.057, 15.514], [1.164, 7.209, 6.542], [4.845, 2.131, 6.026], [5.746, 4.946, 5.791], [6.488, 3.483, 9.678], [6.801, 5.68, 11.143], [1.703, 10.051, 6.336], [0.961, 1.228, 10.408], [4.76, 7.119, 12.276], [5.909, 7.342, 13.416], [4.764, 4.074, 11.443], [5.318, 7.782, 7.664], [0.31, 5.913, 7.116], [3.46, 8.271, 5.99], [0.212, 1.422, 11.858], [8.858, 8.914, 8.815], [5.643, 9.071, 8.598], [3.144, 8.499, 10.759], [2.117, 8.838, 8.415], [7.311, 4.863, 5.326], [4.976, 3.59, 5.274], [1.847, 2.175, 7.619], [2.095, 8.552, 6.816], [8.833, 7.343, 9.167], [9.883, 8.25, 13.062], [8.23, 0.718, 10.318], [9.296, 1.217, 6.156], [9.054, 5.921, 13.049], [3.218, 3.904, 9.254], [4.357, 10.012, 8.916], [9.771, 6.56, 8.141], [7.431, 6.585, 8.86], [6.4, 3.652, 8.107], [5.002, 7.804, 6.064], [8.697, 2.614, 5.58], [9.114, 7.241, 10.757], [8.28, 0.032, 5.607], [9.931, 9.592, 17.163], [7.695, 8.961, 15.686], [2.76, 5.822, 11.089], [9.12, 0.01, 9.13], [6.38, 4.094, 11.156], [2.234, 7.489, 12.969], [6.719, 10.214, 6.011], [3.318, 1.574, 5.753], [5.481, 2.404, 7.536], [0.149, 0.079, 9.638], [8.987, 8.98, 18.465], [8.514, 4.124, 6.138], [2.426, 0.495, 10.323], [6.064, 8.851, 5.387], [6.234, 6.685, 9.944], [5.294, 8.296, 14.558], [1.253, 4.799, 7.848], [3.224, 7.248, 11.764], [6.431, 2.686, 20.818], [1.044, 8.082, 17.338], [7.896, 2.684, 22.21], [8.165, 0.424, 13.555], [0.772, 4.95, 14.488], [1.178, 6.186, 20.821], [1.178, 9.691, 20.817], [1.18, 2.69, 20.827], [9.154, 9.7, 20.62], [3.942, 7.94, 22.576], [10.418, 1.103, 19.01], [6.342, 3.433, 14.729], [3.362, 5.195, 15.279], [6.748, 4.432, 22.64], [3.905, 9.701, 20.621], [0.788, 0.993, 17.204], [0.408, 6.102, 17.207], [3.94, 4.438, 22.587], [5.318, 7.935, 21.111], [7.9, 6.183, 22.209], [7.238, 7.88, 12.659], [1.503, 7.939, 22.63], [9.156, 2.687, 20.628], [5.312, 0.937, 21.11], [4.175, 6.234, 18.567], [9.372, 2.924, 13.679], [4.611, 1.2, 14.701], [10.562, 0.939, 21.112], [5.0, 0.989, 18.954], [8.179, 4.5, 14.161], [6.515, 8.454, 17.144], [6.753, 7.934, 22.636], [3.678, 9.974, 18.506], [8.619, 0.209, 15.492], [7.9, 9.688, 22.206], [4.016, 2.803, 18.522], [8.213, 7.481, 18.016], [1.371, 2.804, 16.244], [2.65, 6.186, 22.206], [6.427, 9.686, 20.821], [2.649, 2.688, 22.215], [9.188, 4.438, 22.584], [2.916, 4.626, 17.957], [1.496, 0.936, 22.639], [1.241, 7.797, 15.406], [4.927, 3.0, 16.646], [2.739, 7.694, 18.294], [7.694, 4.107, 18.186], [9.187, 0.936, 22.585], [10.335, 8.153, 19.033], [5.118, 4.46, 19.077], [8.977, 5.565, 17.877], [6.745, 0.937, 22.636], [8.61, 5.148, 15.904], [3.938, 0.939, 22.583], [1.5, 4.44, 22.641], [10.565, 7.939, 21.108], [8.902, 2.613, 18.582], [0.624, 6.877, 13.865], [10.564, 4.436, 21.116], [0.272, 0.636, 15.072], [9.155, 6.189, 20.624], [9.192, 7.94, 22.577], [3.908, 6.184, 20.624], [2.649, 9.691, 22.205], [3.905, 2.691, 20.629], [5.312, 4.433, 21.115], [5.549, 6.389, 16.958], [6.429, 6.182, 20.824], [1.685, 4.765, 16.332], [4.78, 9.615, 16.832], [6.93, 1.184, 16.03], [10.202, 4.119, 18.76], [5.241, 4.943, 15.621], [3.773, 9.744, 14.976], [0.913, 2.393, 14.068], [5.217, 8.046, 18.956], [8.658, 1.577, 12.112], [7.601, 9.807, 18.289], [2.116, 9.856, 17.048], [2.595, 1.367, 18.29], [6.322, 5.887, 14.111], [9.33, 1.773, 16.827]]}, "run_times": ["melt and quench of 2 cells with the learned potential PET-MAD, 64 runs (155 atoms): 1,879 to 5,284 s each on 4 vCPUs (AMD EPYC, Intel Xeon).", "r²SCAN relaxation, 128 runs (155 atoms): 81 to 1,087 s each on 16 vCPUs (AMD EPYC, Intel Xeon).", "HSE06 single point, 4 runs (155 atoms): 502 to 830 s each on 16 vCPUs (AMD EPYC, Intel Xeon)."]}